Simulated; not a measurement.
{"material": "amorphous Sb₂₇Se₇₃", "family": "selector and phase-change alloys", "design": {"base": "Se", "second": "Sb", "second_percent": 27, "third": null, "third_percent": 0, "fourth": null, "fourth_percent": 0}, "nominal_atomic_percent": {"Sb": 27.0, "Se": 73.0}, "method": "One cell of this glass, which learned potentials quenched from the melt and DFT then relaxed. One cell's values scatter about the glass's. The melts were cooled under a load, which was chosen to bring six trial glasses near their measured densities. So fast a quench leaves more disorder than a real glass has, and the composition may really crystallise or unmix. VASP then calculated the cells in r²SCAN+rVV10 at one k-point, without spin. A learned potential proposes how the ions follow a strain or a field, and directions in which it slides are pinned. That can leave one cell's modulus a fifth too high. The moduli are Voigt's averages, an upper bound. Neighbours are counted within 0.4 Å of the sum of their covalent radii but not across four-membered rings, and their means are over the atoms. The mean bond length averages each kind of bond's median. The formation energy is from the elements' crystals and molecules, with no correction. The electrons' responses are plain r²SCAN's. The spectrum is of independent electrons on a finer mesh, with the empty bands raised by HSE06's shift. Tauc's line is fitted where α is 100,000 to 400,000 per cm. The index is at 1550 nm, from that spectrum alone. The index leaves out the defects' absorption, below the Tauc gap or under 0.25 eV in r²SCAN. A nearly gapless cell's index can be a fifth from the others'.", "check_against_measurements": {"summary": "Against measurements on chalcogenide films and glasses, this method's mean error, and its root-mean-square error in a change, were: density 3% low and 4% (32 cases, and 1 with no value); Young's modulus 14% low and 20% (32 cases); index 7% high and 11% (18 cases); dielectric constant κ 4% high and 24% (8 cases, and 2 with no value); Tauc gap 22% low and 29% (27 cases). Over amorphous materials of all sorts, they were 1% high and 2% for 50 bond lengths, and 1% high and 13% for 53 coordination numbers. Between like materials the Tauc gap did no better than predicting no change. There were too few cases to judge dielectric constant κ. No formation energy or thermal conductivity was compared.", "properties": {"density": {"bar": "met", "least_change_taken_as_resolved": "10%"}, "Young's modulus": {"bar": "missed, with an error in a change of 20%, against a bar of 13% and 44% for predicting no change", "least_change_taken_as_resolved": "22%"}, "refractive index": {"bar": "missed, with an error in a change of 11%, against a bar of 3.5% and 22% for predicting no change", "least_change_taken_as_resolved": "13%"}, "mean bond length": {"bar": "missed, with an error in a change of 2.7% among films, against a bar of 2% and 22% for predicting no change", "least_change_taken_as_resolved": "4%"}, "mean coordination number": {"bar": "missed, with an error in a change of 13% (15% among films), against a bar of 10% and 69% for predicting no change", "least_change_taken_as_resolved": "17%"}}, "failed": {"Tauc gap, between like materials": "an error in a change of 29%, against a bar of 9% and 24% for predicting no change"}}, "atoms_in_the_cell": {"Sb": 28, "Se": 75}, "density_g_per_cm3": 4.9, "youngs_modulus_gpa": 17.682, "mean_bond_length_angstrom": 2.56, "formation_energy_ev_per_atom": -0.079, "bulk_modulus_gpa": 14.267, "shear_modulus_gpa": 6.835, "failures": [], "structure_from_the_learned_potential": {"cubic_cell_side_angstrom": 14.39, "positions_angstrom": {"Sb": [[2.69, 10.538, 9.209], [9.044, 5.96, 4.485], [11.852, 14.337, 5.282], [10.104, 4.183, 7.843], [12.681, 6.978, 8.41], [8.757, 4.978, 12.621], [4.462, 6.026, 12.259], [11.803, 1.657, 9.109], [8.834, 1.96, 4.508], [13.107, 4.771, 0.999], [6.469, 12.029, 13.442], [6.414, 8.581, 0.799], [10.452, 12.243, 8.305], [7.765, 9.501, 5.37], [8.367, 13.819, 1.632], [3.04, 0.116, 11.188], [6.479, 11.439, 8.566], [12.834, 9.512, 11.534], [5.197, 6.908, 4.07], [10.407, 12.809, 12.183], [5.5, 1.211, 2.306], [12.948, 8.85, 2.119], [1.056, 3.174, 12.843], [7.302, 7.409, 9.703], [1.874, 5.466, 3.959], [0.756, 6.758, 11.553], [2.623, 4.858, 7.44], [6.323, 4.768, 1.371]], "Se": [[1.319, 11.006, 6.907], [6.784, 7.371, 12.3], [8.715, 9.9, 7.872], [4.847, 12.578, 3.181], [8.768, 13.768, 6.82], [4.638, 13.526, 0.106], [9.97, 6.58, 6.907], [9.804, 8.331, 3.8], [14.034, 2.817, 2.985], [13.667, 3.217, 8.535], [13.334, 6.419, 3.006], [2.984, 12.466, 12.759], [4.726, 10.056, 14.046], [8.067, 4.796, 10.068], [9.51, 5.223, 1.294], [12.13, 2.982, 12.239], [9.231, 9.154, 12.822], [1.22, 11.506, 11.075], [9.237, 13.838, 10.018], [14.189, 13.713, 4.359], [11.774, 1.028, 0.632], [1.411, 12.255, 1.679], [3.283, 14.334, 3.224], [2.851, 7.819, 4.593], [0.468, 5.382, 6.128], [8.171, 0.001, 13.556], [3.892, 4.263, 5.26], [5.699, 12.82, 5.377], [6.609, 3.681, 13.367], [8.808, 12.439, 4.873], [0.436, 8.884, 0.32], [12.763, 0.852, 11.422], [0.75, 1.198, 5.355], [12.682, 13.937, 7.797], [5.741, 9.343, 3.205], [1.173, 5.198, 0.135], [8.099, 11.264, 0.999], [2.608, 1.814, 8.135], [6.203, 1.287, 4.799], [7.985, 3.397, 6.566], [4.496, 6.685, 0.666], [8.724, 10.974, 11.34], [2.904, 8.125, 11.996], [9.824, 2.549, 12.648], [5.249, 10.603, 6.337], [12.063, 6.481, 13.466], [4.177, 3.421, 1.937], [2.047, 10.415, 2.882], [12.043, 3.444, 6.15], [14.239, 11.122, 0.12], [6.665, 7.24, 6.205], [10.866, 3.936, 4.051], [13.501, 10.683, 7.53], [11.103, 8.088, 10.198], [5.151, 5.909, 9.342], [5.506, 9.644, 10.07], [11.009, 13.736, 2.126], [8.196, 2.609, 2.051], [11.235, 10.141, 13.613], [1.946, 4.579, 10.787], [0.557, 7.936, 9.232], [3.212, 1.907, 13.261], [0.08, 9.839, 4.042], [4.998, 1.974, 7.84], [12.507, 8.811, 6.535], [13.879, 0.247, 0.185], [11.13, 11.819, 4.976], [3.883, 12.789, 8.834], [0.975, 1.757, 1.48], [10.449, 7.261, 0.598], [2.015, 14.247, 7.02], [5.647, 0.26, 11.128], [5.656, 2.338, 10.052], [3.652, 7.213, 8.042], [12.411, 11.91, 10.568]]}}, "structure_relaxed_by_dft": {"cubic_cell_side_angstrom": 14.679, "positions_angstrom": {"Sb": [[2.793, 10.941, 9.533], [9.127, 6.079, 4.611], [12.359, 14.59, 5.508], [10.363, 4.536, 7.949], [12.886, 7.211, 8.846], [8.952, 5.021, 12.941], [4.651, 6.208, 12.661], [11.861, 1.698, 9.069], [9.207, 2.147, 4.732], [13.511, 5.106, 0.931], [7.019, 12.311, 14.298], [7.265, 8.971, 1.118], [10.417, 12.256, 8.403], [7.757, 9.569, 5.23], [8.765, 14.612, 1.993], [2.973, 0.149, 11.612], [6.543, 11.696, 8.679], [12.913, 9.674, 11.941], [5.25, 6.855, 4.132], [10.712, 13.241, 12.192], [5.603, 1.294, 2.469], [13.248, 9.178, 2.235], [1.013, 3.294, 13.081], [7.409, 6.888, 9.76], [1.886, 5.529, 4.025], [0.885, 6.913, 11.953], [2.571, 4.834, 7.537], [6.478, 4.915, 1.347]], "Se": [[1.729, 10.409, 7.128], [6.893, 7.598, 12.217], [8.647, 10.191, 8.514], [4.937, 12.898, 3.318], [8.919, 13.83, 6.87], [4.94, 13.862, 14.47], [10.232, 6.897, 6.826], [9.681, 8.425, 3.595], [14.139, 2.649, 2.991], [13.686, 3.374, 8.791], [13.751, 6.692, 2.982], [3.323, 12.687, 13.082], [5.51, 10.164, 14.316], [8.16, 4.508, 10.358], [9.935, 5.205, 1.082], [12.151, 2.797, 12.529], [9.241, 9.485, 13.099], [1.272, 11.423, 11.399], [9.351, 13.999, 10.08], [0.14, 14.224, 4.702], [12.049, 1.033, 0.45], [1.479, 12.548, 1.629], [3.448, 0.038, 3.324], [2.927, 7.894, 4.386], [0.491, 5.584, 6.204], [8.393, 14.649, 14.134], [3.983, 4.433, 5.338], [6.027, 13.14, 5.382], [6.75, 3.828, 13.655], [9.343, 12.603, 4.869], [0.273, 9.299, 0.289], [12.718, 0.772, 11.453], [0.542, 1.849, 4.991], [12.98, 14.251, 8.028], [5.852, 9.457, 3.318], [1.339, 5.268, 0.098], [8.446, 11.381, 1.552], [2.138, 1.369, 7.84], [6.537, 1.395, 4.907], [8.251, 3.643, 6.691], [4.921, 6.918, 0.599], [8.377, 11.447, 12.059], [3.061, 8.279, 12.31], [9.817, 2.507, 12.854], [5.398, 10.964, 6.409], [12.526, 6.662, 13.717], [4.36, 3.541, 1.987], [2.062, 10.651, 2.772], [12.223, 3.633, 6.316], [14.386, 11.564, 0.193], [6.646, 7.401, 6.26], [11.075, 4.169, 4.162], [14.182, 10.911, 7.694], [11.23, 8.183, 10.628], [5.074, 5.725, 9.545], [5.11, 9.917, 10.045], [11.333, 14.234, 2.234], [8.643, 2.573, 2.118], [11.279, 10.354, 13.944], [1.991, 4.718, 11.09], [0.501, 8.065, 9.633], [3.175, 1.968, 13.558], [0.176, 10.238, 4.114], [4.513, 1.703, 7.657], [12.802, 9.133, 7.02], [14.168, 0.204, 0.137], [11.644, 12.063, 5.175], [3.735, 13.25, 8.898], [0.897, 1.842, 1.336], [10.728, 7.335, 0.466], [2.073, 13.754, 7.239], [5.536, 0.416, 11.172], [5.181, 2.305, 9.82], [3.597, 7.108, 8.307], [12.473, 11.979, 10.728]]}}, "run_times": ["melt and quench on a learned NEP in LAMMPS, and an anneal on PET-MAD-S 1.6, 6 runs (97 to 103 atoms): 683 to 880 s each on 4 vCPUs (Intel Xeon).", "r²SCAN+rVV10 relaxation in VASP, 6 runs (97 to 103 atoms): 766 to 1,634 s each on 16 vCPUs (AMD EPYC, Intel Xeon).", "a step, with no result, 4 runs: 73 to 148 s each on 16 vCPUs (AMD EPYC, Intel Xeon).", "r²SCAN+rVV10 elastic constants in VASP, 6 runs (97 to 103 atoms): 777 to 1,485 s each on 16 vCPUs (AMD EPYC, Intel Xeon).", "HSE06 levels in VASP, 4 runs (97 to 103 atoms): 166 to 313 s each on 16 vCPUs (AMD EPYC, Intel Xeon).", "r²SCAN optical spectrum in VASP, 4 runs (97 to 103 atoms): 617 to 1,154 s each on 16 vCPUs (AMD EPYC, Intel Xeon)."]}